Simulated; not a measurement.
{"formula": "NaCa3IrO6", "space_group": "R-3c", "property": "magnetic ground state among collinear orders", "method": {"name": "r²SCAN", "program": "The DFT code, and the DFT code for spin–orbit coupling, in r²SCAN's locally collinear form", "known_error": "On insulators without a U in our tests, it told rightly whether a magnet has a net moment or is an antiferromagnet in 124 of 135, missed measured ordered moments by 0.4 μB on average, and gave an order to 9 of 22 that really have none. Its competing phases and elements may have used any of our builds. Put on one zero, their energies agreed within 0.13 meV per atom in nine of ten, but about one magnetic run in fifty ended in another state."}, "notes": ["The moments are spins alone, and a site's is that within a sphere whose radius is about 0.4 of its atom's shortest bond. That holds only a third to three quarters of a 4d or 5d ion's spin.", "The values with spin–orbit coupling rest on a further run, with no atom moved and the spins started along c. All the others leave it out.", "The magnetic orders were compared without spin–orbit coupling, which is strong on Ir, and can change which is lowest."], "caution": "Some of these results are doubtful; see the notes after them.", "structure": {"cell": {"a": 9.233, "c": 11.125}, "sites": [["Na", "6a", 0, 0, 0.25], ["Ca", "18e", 0.3552, 0, 0.25], ["Ir", "6b", 0, 0, 0], ["O", "36f", 0.0316, 0.1903, 0.3996]], "relaxed_in": "r²SCAN", "starting_structure": "a calculated one from the Materials Project"}, "values": {"magnetic_order": "antiferromagnetic", "kind_of_order_is_decided_in_this_method": true, "net_moment_μB_per_formula_unit": 0.0, "site_moments_μB": {"Ir": [0.79, -0.79], "O": [0.18, -0.18, 0.07, -0.07]}, "with_spin_orbit": {"sizes_of_spin_moments_μB": {"Ir": 0.68, "O": {"from": 0.06, "to": 0.16}}}, "without_it_on_the_same_k_points": {"sizes_of_spin_moments_μB": {"Ir": 0.8, "O": {"from": 0.07, "to": 0.18}}}, "list_of_orders_from_another_structure_or_filling": [{"order": "spins opposed in none of the Ir–Ir pairs at 5.56 Å, 2/3 at 5.64 Å and 2/3 at 6.49 Å", "energy_meV_per_magnetic_atom": -2.0}, {"order": "spins opposed in all of the Ir–Ir pairs at 5.56 Å, all at 5.64 Å and none at 6.49 Å", "energy_meV_per_magnetic_atom": -0.3}, {"order": "parallel spins", "energy_meV_per_magnetic_atom": 0}, {"order": "the ground state's order (spins opposed in all of the Ir–Ir pairs at 5.56 Å, 1/3 at 5.64 Å and 2/3 at 6.49 Å)", "energy_meV_per_magnetic_atom": 6.9}]}, "ground_state": {"method": "r²SCAN", "program": "The DFT code, and the DFT code for spin–orbit coupling, in r²SCAN's locally collinear form", "energy_above_hull_meV_per_atom": 0}, "notes_on_the_results": {"notes": ["By their coarse meshes of k-points, the list's energies can be several meV off.", "The runs in the list of orders had another structure, spin state or filling of the orbitals than the ground state, so their energies don't measure the coupling of its spins.", "Spins are opposed in all of the Ir–Ir pairs at 5.56 Å and in 1/3 at 5.64 Å. The spins form alternating (012) layers, 4.6 Å apart.", "This is the lowest state found from nine collinear starts. The list's distances and energies, per Ir, are from rougher runs with fewer k-points, on the structure to which parallel spins first relaxed. With the two compared states relaxed and with the full k-points, this state lies 6.0 meV per Ir below parallel spins. The order that is lowest in the list ends 10.2 meV per Ir above this one. The list leaves out further states, from +8.4 up.", "The starting structure's symmetry leaves electrons in a partly filled degenerate level, which this order's lower symmetry splits. Parallel spins weren't found with the same distortion, so the small difference between the two may hold more than a coupling of the spins.", "In its magnetic order, a distortion strains the crystal by up to 1.1% and shifts atoms by up to 0.05 Å, which is averaged out in the structure that is given. Before that averaging, Ir has 6 O (2 at 1.94, 2 at 1.99 and 2 at 2.00 Å).", "Without a U, the gap in r²SCAN of a compound with moments on an open d shell can be several times too narrow.", "By the formula's charges, its Ir has four 5d electrons, and in an octahedron spin–orbit coupling usually leaves such an ion with no moment (J = 0). So the real crystal may well have no moments on Ir, and no order of them. In our tests K₂OsBr₆ and Ba₂YIrO₆ kept their moments even with the coupling, though both are really non-magnetic (Warzanowski et al., doi:10.1103/PhysRevB.108.125120, 2023; and Hammerath et al., arXiv:1707.06027, 2017).", "The two runs' gaps are 0.35 eV with the coupling and 0.29 eV without it. The gap with the coupling is given as it stands, so its difference from the ground state's own gap includes the change of PAW data. With the coupling, single spins ended up to 49° from their starting order and axis, so its changes include that.", "With spin–orbit coupling, Ir's spin density can point many ways within each atom, and r²SCAN has no unique form for that. The run with it takes the locally collinear form, which follows the spin's direction at each point. The gap and Ir's spin can depend strongly on that choice, and on the code. The projected form, which is the DFT code's default and takes only the spin along one axis, tends to give narrower gaps, and the multicollinear form wider ones. None is known to be the most accurate.", "The integral of the spin density's size, whatever its direction, is 1.74 μB per formula unit with the coupling and 1.99 without it."]}}